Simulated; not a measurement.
{"material": "β-Al₀.₇₅In₀.₂₅GaO₃/β-Al₀.₇₅Ga₁.₂₅O₃ on β-Ga₂O₃(−201)", "family": "junctions of β-Ga₂O₃'s alloys", "design": {"substrate": "beta-Ga2O3", "face": "-201", "first": "beta-Al0.75In0.25GaO3", "second": "beta-Al0.75Ga1.25O3"}, "junction": "β-Al₀.₇₅In₀.₂₅GaO₃/β-Al₀.₇₅Ga₁.₂₅O₃ on β-Ga₂O₃(−201)", "structure": "β-gallia", "substrate": "β-Ga₂O₃", "face": "(−201)", "method": {"program": "dft", "version": "0.2.0 for most permittivities and relaxations of superlattices", "settings": "PAW at 520 eV. Each layer is relaxed in r²SCAN as a strained bulk crystal. Its band edges are those of a dielectric-dependent hybrid, which is PBE0 with its share of exact exchange set once to the inverse of the layer's electronic permittivity in r²SCAN. r²SCAN adds the shifts from a finer k-mesh and from spin–orbit coupling. The potentials at the atoms of an r²SCAN superlattice line up the two layers, whose middles are held while the interfaces relax, and the barriers are the mean of its two interfaces'."}, "check_against_measurements": {"summary": "The barrier for electrons was compared with 10 measured junctions of β-(Al,Ga)₂O₃ on β-Ga₂O₃ (Bhuiyan et al., 2020, 2021 and 2023; Wakabayashi et al., 2018), each a valence offset from photoemission plus measured gaps, with up to 52% Al, which was rounded to eighths. Its mean error was 0.07 eV in a value and 0.12 eV in a change between two junctions, but nine of the ten come from one laboratory and are uncertain by 0.15 to 0.2 eV, and four are on (100), which isn't offered here since its calculated value depends by up to 0.2 eV on where the alloy's cell is cut. The barrier for holes, on which the type of alignment rests, failed its check, and the face's effect, alloys with In or more Al, other substrates and the gaps are unchecked.", "properties": {"barrier for electrons": {"bar": "met", "least_change_taken_as_resolved": "0.2 eV"}}, "failed": {"barrier for holes": "an error in a change of 0.133 eV, against a bar of 0.06 and 0.125 for predicting no change"}}, "warnings": "An alloy is one small ordered cell, the interfaces are undoped, and the atoms don't vibrate. Whether a layer could be grown, or would relax its strain, separate or take another structure, is untested.", "definitions": "The barrier for electrons is the second layer's conduction edge less the first's, and that for holes is the first's valence edge less the second's. Of the four methods, the last is the result, and the only one that the check against measurements speaks of. The substrate only sets the lattice in the plane. Strain is positive under tension, against a lattice that in an alloy is interpolated linearly between calculated ones.", "barriers_from_the_first_layer_into_the_second_eV": {"r²SCAN": {"electrons": 0.018, "holes": 0.139}, "HSE06": {"electrons": 0.034, "holes": 0.144}, "dielectric-dependent hybrid": {"electrons": 0.045, "holes": 0.16}, "that hybrid with spin–orbit coupling": {"electrons": 0.045, "holes": 0.159}}, "calculated_alignment": "between straddling and staggered, as one barrier is under 0.1 eV", "layers": [{"material": "β-Al₀.₇₅In₀.₂₅GaO₃", "is_an_ordered_model_of_an_alloy": true, "strains_along_the_cell_vectors_in_the_plane_percent": [-0.35, 0.07], "principal_strains_in_the_plane_percent": [-0.35, 0.07], "strain_along_the_growth_percent": 0.08, "mean_bonds_A": {"In–O": 2.132, "Al–O": 1.95, "Ga–O in tetrahedra": 1.846}, "electronic_permittivity_r2scan": 3.5, "share_of_exact_exchange": 0.286, "orbitals_of_the_edges_r2scan": {"valence": {"O 2p": 0.982, "Ga 3d": 0.009}, "conduction": {"O 2s": 0.293, "O 2p": 0.071, "In 5s": 0.152, "Al 3s": 0.124, "Ga 4s": 0.344, "Ga 4p": 0.009}}, "gap_eV": {"r²SCAN": 3.323, "HSE06": 4.428, "dielectric-dependent hybrid": 5.526, "that hybrid with spin–orbit coupling": 5.527}, "structure_before_relaxing_A": {"symbols": ["O", "O", "O", "O", "O", "O", "O", "O", "O", "O", "O", "O", "In", "Al", "Al", "Al", "Ga", "Ga", "Ga", "Ga"], "cell": [[14.736743, 0.0, 0.0], [0.0, 3.039, 0.0], [3.422588, 0.0, 4.676211]], "positions": [[3.292158, 0.0, 1.014738], [10.66053, 1.5195, 1.014738], [13.05815, 0.0, 1.028766], [5.689778, 1.5195, 1.028766], [8.216411, 0.0, 1.239196], [15.584782, 1.5195, 1.239196], [9.942921, 0.0, 3.437015], [2.574549, 1.5195, 3.437015], [5.101181, 0.0, 3.647445], [12.469553, 1.5195, 3.647445], [14.867173, 0.0, 3.661473], [7.498801, 1.5195, 3.661473], [5.031028, 0.0, 0.028057], [12.3994, 1.5195, 0.028057], [13.128303, 0.0, 4.648154], [5.759931, 1.5195, 4.648154], [14.728133, 0.0, 1.800341], [7.359761, 1.5195, 1.800341], [3.431198, 0.0, 2.87587], [10.79957, 1.5195, 2.87587]]}, "structure_after_relaxing_A": {"symbols": ["O", "O", "O", "O", "O", "O", "O", "O", "O", "O", "O", "O", "In", "Al", "Al", "Al", "Ga", "Ga", "Ga", "Ga"], "cell": [[14.736743, 0.0, 0.0], [0.0, 3.039, 0.0], [3.466158, 0.0, 4.676155]], "positions": [[3.111278, 0.0, 1.039505], [10.739568, 1.5195, 0.947756], [13.016521, 0.0, 0.985783], [5.78249, 1.5195, 1.181574], [8.375839, 0.0, 1.210131], [15.530991, 1.5195, 1.225555], [10.169881, 0.0, 3.357777], [2.509757, 1.5195, 3.48436], [4.998786, 0.0, 3.752545], [12.622782, 1.5195, 3.706159], [14.904583, 0.0, 3.676283], [7.354487, 1.5195, 3.623778], [5.032727, 0.0, -0.010642], [12.382154, 1.5195, -0.012887], [13.26635, 0.0, 4.659876], [5.660214, 1.5195, 4.67245], [14.67696, 0.0, 1.803752], [7.489216, 1.5195, 1.767479], [3.36806, 0.0, 2.897434], [11.036377, 1.5195, 2.792878]]}}, {"material": "β-Al₀.₇₅Ga₁.₂₅O₃", "is_an_ordered_model_of_an_alloy": true, "strains_along_the_cell_vectors_in_the_plane_percent": [1.42, 1.6], "principal_strains_in_the_plane_percent": [1.42, 1.6], "strain_along_the_growth_percent": -1.12, "mean_bonds_A": {"Al–O": 1.952, "Ga–O": 2.003, "Ga–O in tetrahedra": 1.851}, "electronic_permittivity_r2scan": 3.48, "share_of_exact_exchange": 0.288, "orbitals_of_the_edges_r2scan": {"valence": {"O 2p": 0.984, "Ga 3d": 0.01}, "conduction": {"O 2s": 0.306, "O 2p": 0.051, "Al 3s": 0.138, "Ga 4s": 0.497, "Ga 4p": 0.007}}, "gap_eV": {"r²SCAN": 3.48, "HSE06": 4.606, "dielectric-dependent hybrid": 5.731, "that hybrid with spin–orbit coupling": 5.731}, "structure_before_relaxing_A": {"symbols": ["O", "O", "O", "O", "O", "O", "O", "O", "O", "O", "O", "O", "Al", "Al", "Al", "Ga", "Ga", "Ga", "Ga", "Ga"], "cell": [[14.736743, 0.0, 0.0], [0.0, 3.039, 0.0], [3.354943, 0.0, 4.591424]], "positions": [[3.277479, 0.0, 0.996339], [10.645851, 1.5195, 0.996339], [13.043268, 0.0, 1.010113], [5.674897, 1.5195, 1.010113], [8.198485, 0.0, 1.216727], [15.566856, 1.5195, 1.216727], [9.893202, 0.0, 3.374697], [2.52483, 1.5195, 3.374697], [5.048419, 0.0, 3.581311], [12.41679, 1.5195, 3.581311], [14.814208, 0.0, 3.595085], [7.445836, 1.5195, 3.595085], [5.030622, 0.0, 0.027549], [12.398994, 1.5195, 0.027549], [13.061064, 0.0, 4.563876], [5.692693, 1.5195, 4.563876], [14.70209, 0.0, 1.767698], [7.333718, 1.5195, 1.767698], [3.389597, 0.0, 2.823726], [10.757969, 1.5195, 2.823726]]}, "structure_after_relaxing_A": {"symbols": ["O", "O", "O", "O", "O", "O", "O", "O", "O", "O", "O", "O", "Al", "Al", "Al", "Ga", "Ga", "Ga", "Ga", "Ga"], "cell": [[14.736743, 0.0, 0.0], [0.0, 3.039, 0.0], [3.445136, 0.0, 4.581232]], "positions": [[3.366894, 0.0, 0.989491], [10.685802, 1.5195, 0.977762], [13.026165, -0.0, 0.95332], [5.727219, 1.5195, 0.944212], [8.285823, -0.0, 1.168453], [15.57376, 1.5195, 1.206812], [9.942238, 0.0, 3.404323], [2.515341, 1.5195, 3.410379], [5.099283, 0.0, 3.573707], [12.503908, 1.5195, 3.625281], [14.843493, 0.0, 3.618085], [7.559053, 1.5195, 3.590447], [5.052019, 0.0, 0.01432], [12.354915, 1.5195, 0.018298], [13.170861, 0.0, 4.571819], [5.798531, 1.5195, 4.563366], [14.681985, -0.0, 1.752213], [7.394393, 1.5195, 1.723624], [3.406225, 0.0, 2.856964], [10.83089, 1.5195, 2.849446]]}}], "superlattice": {"thicknesses_A": {"β-Al₀.₇₅Ga₁.₂₅O₃": 13.7, "β-Al₀.₇₅In₀.₂₅GaO₃": 14.0}, "atoms_held": [1, 4, 7, 10, 13, 16, 19, 22, 25, 28, 31, 34, 37, 40, 43, 46, 49, 52, 55, 58, 61, 64, 67, 70, 73, 76, 79, 82, 85, 88, 91, 94, 97, 100, 103, 106, 109, 112, 115, 118], "structure_before_relaxing_A": {"symbols": ["O", "O", "O", "O", "O", "O", "O", "O", "O", "O", "O", "O", "O", "O", "O", "O", "O", "O", "O", "O", "O", "O", "O", "O", "O", "O", "O", "O", "O", "O", "O", "O", "O", "O", "O", "O", "Al", "Al", "Al", "Al", "Al", "Al", "Al", "Al", "Al", "Ga", "Ga", "Ga", "Ga", "Ga", "Ga", "Ga", "Ga", "Ga", "Ga", "Ga", "Ga", "Ga", "Ga", "Ga", "O", "O", "O", "O", "O", "O", "O", "O", "O", "O", "O", "O", "O", "O", "O", "O", "O", "O", "O", "O", "O", "O", "O", "O", "O", "O", "O", "O", "O", "O", "O", "O", "O", "O", "O", "O", "In", "In", "In", "Al", "Al", "Al", "Al", "Al", "Al", "Al", "Al", "Al", "Ga", "Ga", "Ga", "Ga", "Ga", "Ga", "Ga", "Ga", "Ga", "Ga", "Ga", "Ga"], "cell": [[14.736743, 0.0, 0.0], [0.0, 3.039, 0.0], [5.997139, 0.0, 27.772161]], "positions": [[3.366894, 0.0, 0.989491], [6.81203, 0.0, 5.570723], [10.257166, 0.0, 10.151955], [10.685802, 1.5195, 0.977762], [14.130938, 1.5195, 5.558994], [2.839331, 1.5195, 10.140226], [13.026165, 0.0, 0.95332], [1.734558, 0.0, 5.534552], [5.179694, 0.0, 10.115784], [5.727219, 1.5195, 0.944212], [9.172355, 1.5195, 5.525444], [12.617491, 1.5195, 10.106676], [8.285823, 0.0, 1.168453], [11.730959, 0.0, 5.749685], [15.176095, 0.0, 10.330917], [0.837017, 1.5195, 1.206812], [4.282153, 1.5195, 5.788044], [7.727289, 1.5195, 10.369276], [9.942238, 0.0, 3.404323], [13.387374, 0.0, 7.985555], [16.83251, 0.0, 12.566787], [2.515341, 1.5195, 3.410379], [5.960477, 1.5195, 7.991611], [9.405613, 1.5195, 12.572843], [5.099283, 0.0, 3.573707], [8.544419, 0.0, 8.154939], [11.989555, 0.0, 12.736171], [12.503908, 1.5195, 3.625281], [15.949044, 1.5195, 8.206513], [4.657437, 1.5195, 12.787745], [14.843493, 0.0, 3.618085], [3.551886, 0.0, 8.199317], [6.997022, 0.0, 12.780549], [7.559053, 1.5195, 3.590447], [11.004189, 1.5195, 8.171679], [14.449325, 1.5195, 12.752911], [5.052019, 0.0, 0.01432], [8.497155, 0.0, 4.595552], [11.942291, 0.0, 9.176784], [12.354915, 1.5195, 0.018298], [1.063308, 1.5195, 4.59953], [4.508444, 1.5195, 9.180762], [13.170861, 0.0, 4.571819], [16.615997, 0.0, 9.153051], [5.32439, 0.0, 13.734283], [5.798531, 1.5195, 4.563366], [9.243667, 1.5195, 9.144598], [12.688803, 1.5195, 13.72583], [14.681985, 0.0, 1.752213], [3.390378, 0.0, 6.333445], [6.835514, 0.0, 10.914677], [7.394393, 1.5195, 1.723624], [10.839529, 1.5195, 6.304856], [14.284665, 1.5195, 10.886088], [3.406225, 0.0, 2.856964], [6.851361, 0.0, 7.438196], [10.296497, 0.0, 12.019428], [10.83089, 1.5195, 2.849446], [14.276026, 1.5195, 7.430678], [2.984419, 1.5195, 12.01191], [13.446685, 0.0, 14.783201], [16.912843, 0.0, 19.459356], [5.642258, 0.0, 24.135511], [6.338232, 1.5195, 14.691452], [9.80439, 1.5195, 19.367607], [13.270548, 1.5195, 24.043762], [8.615185, 0.0, 14.729479], [12.081343, 0.0, 19.405634], [15.547501, 0.0, 24.081789], [16.117897, 1.5195, 14.92527], [4.847312, 1.5195, 19.601425], [8.31347, 1.5195, 24.27758], [3.974503, 0.0, 14.953827], [7.440661, 0.0, 19.629982], [10.906819, 0.0, 24.306137], [11.129655, 1.5195, 14.969251], [14.595813, 1.5195, 19.645406], [18.061971, 1.5195, 24.321561], [5.768545, 0.0, 17.101473], [9.234703, 0.0, 21.777628], [12.700861, 0.0, 26.453783], [12.845164, 1.5195, 17.228056], [16.311322, 1.5195, 21.904211], [19.77748, 1.5195, 26.580366], [15.334193, 0.0, 17.496241], [18.800351, 0.0, 22.172396], [7.529766, 0.0, 26.848551], [8.221446, 1.5195, 17.449855], [11.687604, 1.5195, 22.12601], [15.153762, 1.5195, 26.802165], [10.503247, 0.0, 17.419979], [13.969405, 0.0, 22.096134], [17.435563, 0.0, 26.772289], [17.689894, 1.5195, 17.367474], [6.419309, 1.5195, 22.043629], [9.885467, 1.5195, 26.719784], [15.368134, 0.0, 13.733054], [4.097549, 0.0, 18.409209], [7.563707, 0.0, 23.085364], [7.980818, 1.5195, 13.730809], [11.446976, 1.5195, 18.406964], [14.913134, 1.5195, 23.083119], [8.865014, 0.0, 18.403572], [12.331172, 0.0, 23.079727], [15.79733, 0.0, 27.755882], [15.995621, 1.5195, 18.416146], [19.461779, 1.5195, 23.092301], [8.191194, 1.5195, 27.768456], [10.275624, 0.0, 15.547448], [13.741782, 0.0, 20.223603], [17.20794, 0.0, 24.899758], [17.824623, 1.5195, 15.511175], [6.554038, 1.5195, 20.18733], [10.020196, 1.5195, 24.863485], [13.703467, 0.0, 16.64113], [17.169625, 0.0, 21.317285], [5.89904, 0.0, 25.99344], [6.635041, 1.5195, 16.536574], [10.101199, 1.5195, 21.212729], [13.567357, 1.5195, 25.888884]]}, "structure_after_relaxing_A": {"symbols": ["O", "O", "O", "O", "O", "O", "O", "O", "O", "O", "O", "O", "O", "O", "O", "O", "O", "O", "O", "O", "O", "O", "O", "O", "O", "O", "O", "O", "O", "O", "O", "O", "O", "O", "O", "O", "Al", "Al", "Al", "Al", "Al", "Al", "Al", "Al", "Al", "Ga", "Ga", "Ga", "Ga", "Ga", "Ga", "Ga", "Ga", "Ga", "Ga", "Ga", "Ga", "Ga", "Ga", "Ga", "O", "O", "O", "O", "O", "O", "O", "O", "O", "O", "O", "O", "O", "O", "O", "O", "O", "O", "O", "O", "O", "O", "O", "O", "O", "O", "O", "O", "O", "O", "O", "O", "O", "O", "O", "O", "In", "In", "In", "Al", "Al", "Al", "Al", "Al", "Al", "Al", "Al", "Al", "Ga", "Ga", "Ga", "Ga", "Ga", "Ga", "Ga", "Ga", "Ga", "Ga", "Ga", "Ga"], "cell": [[14.736743, 0.0, 0.0], [0.0, 3.039, 0.0], [5.997139, 0.0, 27.772161]], "positions": [[3.307648, -0.0, 0.937832], [6.81203, 0.0, 5.570723], [10.242909, -0.0, 10.144856], [10.677629, 1.5195, 0.954702], [14.130938, 1.5195, 5.558994], [2.851787, 1.5195, 10.094707], [13.035091, 0.0, 0.93835], [1.734558, 0.0, 5.534552], [5.163437, -0.0, 10.132336], [5.708181, 1.5195, 0.927089], [9.172355, 1.5195, 5.525444], [12.585817, 1.5195, 10.083121], [8.272772, 0.0, 1.145755], [11.730959, 0.0, 5.749685], [15.183254, -0.0, 10.347733], [0.887289, 1.5195, 1.168084], [4.282153, 1.5195, 5.788044], [7.7157, 1.5195, 10.359796], [9.935533, -0.0, 3.394075], [13.387374, 0.0, 7.985555], [17.068296, 0.0, 12.480847], [2.516085, 1.5195, 3.405063], [5.960477, 1.5195, 7.991611], [9.390588, 1.5195, 12.566536], [5.079977, -0.0, 3.55696], [8.544419, 0.0, 8.154939], [11.908875, -0.0, 12.780883], [12.489408, 1.5195, 3.623574], [15.949044, 1.5195, 8.206513], [4.780046, 1.5195, 12.80789], [14.841682, 0.0, 3.596728], [3.551886, 0.0, 8.199317], [7.053328, 0.0, 12.780482], [7.549837, 1.5195, 3.580002], [11.004189, 1.5195, 8.171679], [14.26319, 1.5195, 12.681512], [5.019185, -0.0, 0.001344], [8.497155, 0.0, 4.595552], [11.921902, -0.0, 9.153396], [12.353264, 1.5195, -0.005624], [1.063308, 1.5195, 4.59953], [4.505343, 1.5195, 9.147917], [13.166863, 0.0, 4.55038], [16.615997, 0.0, 9.153051], [5.409172, 0.0, 13.766253], [5.786546, 1.5195, 4.541443], [9.243667, 1.5195, 9.144598], [12.558344, 1.5195, 13.790576], [14.715176, 0.0, 1.708771], [3.390378, 0.0, 6.333445], [6.832967, -0.0, 10.921075], [7.382614, 1.5195, 1.70531], [10.839529, 1.5195, 6.304856], [14.247769, 1.5195, 10.827837], [3.386104, 0.0, 2.810728], [6.851361, 0.0, 7.438196], [10.264316, -0.0, 12.008525], [10.822804, 1.5195, 2.827434], [14.276026, 1.5195, 7.430678], [3.181071, 1.5195, 11.924839], [13.495329, 0.0, 14.837714], [16.912843, 0.0, 19.459356], [5.656217, 0.0, 24.14269], [6.344982, 1.5195, 14.718842], [9.80439, 1.5195, 19.367607], [13.258102, 1.5195, 24.091945], [8.606355, -0.0, 14.745101], [12.081343, 0.0, 19.405634], [15.564615, 0.0, 24.063667], [16.122856, 1.5195, 14.935723], [4.847312, 1.5195, 19.601425], [8.349916, 1.5195, 24.302529], [3.983529, -0.0, 14.9804], [7.440661, 0.0, 19.629982], [10.903768, 0.0, 24.287491], [11.078161, 1.5195, 15.014367], [14.595813, 1.5195, 19.645406], [18.073261, 1.5195, 24.33166], [5.778446, -0.0, 17.118934], [9.234703, 0.0, 21.777628], [12.466759, -0.0, 26.548666], [12.845816, 1.5195, 17.237371], [16.311322, 1.5195, 21.904211], [19.789609, 1.5195, 26.58763], [15.353554, 0.0, 17.512172], [18.800351, 0.0, 22.172396], [7.609428, 0.0, 26.806122], [8.239586, 1.5195, 17.44881], [11.687604, 1.5195, 22.12601], [15.033548, 1.5195, 26.785175], [10.507105, -0.0, 17.443429], [13.969405, 0.0, 22.096134], [17.378737, -0.0, 26.775063], [17.693667, 1.5195, 17.376169], [6.419309, 1.5195, 22.043629], [10.060163, 1.5195, 26.783861], [15.382028, 0.0, 13.735947], [4.097549, 0.0, 18.409209], [7.581393, 0.0, 23.110187], [7.983303, 1.5195, 13.756944], [11.446976, 1.5195, 18.406964], [14.917864, 1.5195, 23.113795], [8.86984, -0.0, 18.425996], [12.331172, 0.0, 23.079727], [15.711359, -0.0, 27.729491], [16.008822, 1.5195, 18.437062], [19.461779, 1.5195, 23.092301], [8.316246, 1.5195, 27.703676], [10.239559, -0.0, 15.595713], [13.741782, 0.0, 20.223603], [17.208712, 0.0, 24.895816], [17.824338, 1.5195, 15.524367], [6.554038, 1.5195, 20.18733], [10.062231, 1.5195, 24.912612], [13.722644, -0.0, 16.690047], [17.169625, 0.0, 21.317285], [5.92691, 0.0, 26.004907], [6.642036, 1.5195, 16.561608], [10.101199, 1.5195, 21.212729], [13.372992, 1.5195, 25.978042]]}}, "run_times": ["r²SCAN relaxation of a strained layer in the DFT code, 2 runs (20 atoms): 46 to 77 s each on 16 vCPUs (AMD EPYC, Intel Xeon).", "r²SCAN bands and permittivity of a strained layer in the DFT code, 2 runs (20 atoms): 166 to 299 s each on 16 vCPUs (AMD EPYC).", "r²SCAN, HSE06, dielectric-dependent hybrid and spin–orbit levels of a strained layer in the DFT code, 2 runs (20 atoms): 38 to 43 s each on 16 vCPUs (AMD EPYC).", "r²SCAN relaxation of the superlattice (120 atoms): 139 s on 16 vCPUs (Intel Xeon)."]}